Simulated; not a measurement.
{"formula": "BaCuSn4", "space_group": "Cmcm", "property": "electric field gradients and quadrupole couplings", "method": {"name": "r²SCAN", "program": "dft", "known_error": "In our tests on 74 crystals, 83 quadrupole couplings of various elements lay typically 10% from the measured ones, and within 25% four times in five, though small ones can be far off."}, "notes": ["Spin–orbit coupling is left out, which can move the gradients at and beside Sn. In our tests it moved some heavy elements' by next to nothing, and Bi's in Bi₂Se₃ by over half.", "The remaining notes are on the crystal's structure and ground state.", "r²SCAN puts grey tin, the reference for Sn, about 0.1 eV per atom too far below white tin, the metal (against the real difference in Mehl et al., arXiv:2010.07168). So a metal's formation energy can be about 0.1 eV too high for each Sn atom, as our fit to measured intermetallics also finds, with a wide scatter. That changes its energy above the hull only where elemental Sn is a competing phase."], "caution": "Some of these results are doubtful; see the notes after them.", "values": {"sites": null}, "structure": {"cell": {"a": 4.625, "b": 19.162, "c": 7.269}, "sites": [["Ba", "4c", 0, 0.3857, 0.25], ["Cu", "4c", 0, 0.7125, 0.25], ["Sn", "4a", 0, 0, 0], ["Sn", "4c", 0, 0.5728, 0.25], ["Sn", "8f", 0, 0.1925, 0.0451]], "relaxed_in": "r²SCAN", "starting_structure": "a calculated one from the Alexandria database"}, "ground_state": {"method": "r²SCAN", "program": "dft", "energy_above_hull_meV_per_atom": 99, "magnetic_order": "none"}, "notes_on_the_results": {"notes": ["The gradients are for atoms at rest. Vzz is the tensor's principal value of largest size, in 10²¹ V/m², and η its asymmetry. C_Q is the size of eQVzz/h, for ⁶³Cu, which has spin 3/2 and Q = −220 mb (Stone, IAEA, INDC(NDS)-0833, 2021). A site's number counts its element's sites in the structure's order. None is given as a value, since a gradient at Cu didn't settle.", "The gradient at Cu didn't settle, since its Vzz of about −0.11 changes by 0.06 on a coarser mesh of k-points.", "Vzz at other sites: Ba +2.97, Sn1 +11.6, Sn2 +10.8, Sn3 +7.66.", "At another element's site that isn't called unsure, a coarser mesh of k-points may change the gradient by up to a quarter, or by 0.04 × 10²¹ V/m² where it is small."]}, "run_times": {"this_property": ["r²SCAN single point with electric field gradients, 2 runs (12 atoms): 20 s (756 k-points) and 25 s (360 k-points) on 16 vCPUs."]}}